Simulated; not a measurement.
{"formula": "Sc6IrBi2", "space_group": "P-62m", "property": "electric field gradients and quadrupole couplings", "method": {"name": "r²SCAN", "program": "dft", "known_error": "These runs use the DFT code's usual PAW data, as the ground state did."}, "notes": ["Spin–orbit coupling is left out, which can move the gradients at and beside Ir and Bi. In our tests it moved some heavy elements' by next to nothing, and Bi's in Bi₂Se₃ by over half.", "The gradients are those of the magnetic state, whose order, uneven filling of the orbitals or slight distortion can give a site a gradient or an asymmetry that the structure's symmetry forbids. Where it makes a site's atoms differ, the largest is given. An NQR line leaves out the hyperfine field of that order, which would split it."], "caution": "Some of these results are doubtful; see the notes after them.", "structure": {"cell": {"a": 7.794, "c": 3.987}, "sites": [["Sc", "3f", 0.385, 0, 0], ["Sc", "3g", 0.7654, 0, 0.5], ["Ir", "1a", 0, 0, 0], ["Bi", "2d", "1/3", "2/3", 0.5]], "relaxed_in": "r²SCAN", "starting_structure": "a calculated one from the Alexandria database"}, "values": {"sites": {"Sc1": {"Vzz_1e21_V_per_m2": -2.57, "asymmetry": 0.58, "isotope": "45Sc", "quadrupole_coupling_size_MHz": 13.7, "highest_NQR_line_MHz": 2.83}, "Sc2": {"Vzz_1e21_V_per_m2": 2.25, "asymmetry": 0.53, "isotope": "45Sc", "quadrupole_coupling_size_MHz": 12.0, "highest_NQR_line_MHz": 2.49}, "Ir": {"Vzz_1e21_V_per_m2": 20.7, "asymmetry": 0.0, "isotope": "191Ir", "quadrupole_coupling_size_MHz": 408, "highest_NQR_line_MHz": 204}, "Bi": {"Vzz_1e21_V_per_m2": -1.03, "asymmetry": 0.0, "Vzz_axis": "along c", "isotope": "209Bi", "quadrupole_coupling_size_MHz": 10.5, "highest_NQR_line_MHz": 1.75}}}, "ground_state": {"method": "r²SCAN", "program": "dft", "energy_above_hull_meV_per_atom": 1, "magnetic_order": "ferromagnetic"}, "notes_on_the_results": {"notes": ["The gradients are for atoms at rest. Vzz is the tensor's principal value of largest size. A coupling is the size of eQVzz/h, for the isotope's tabulated quadrupole moment Q (Stone, IAEA, INDC(NDS)-0833, 2021, and for Bi arXiv:2503.19488). A site's number counts its element's sites in the structure's order.", "By Löwdin's projections in the DFT code, Bi's p orbital along the axis of Vzz holds 1.37 electrons, and the two across it 1.38 each on average. These counts move charge from anions to cations, so they compare only between sites with like neighbours, and to about 0.03 electron. In our tests an imbalance of under 0.2 electron followed the gradient poorly.", "The gradient at Ir is less sure than the known error says.", "At Sc1, Sc2 and Ir, a coarser mesh of k-points may change the gradient by up to a quarter, or by 0.04 × 10²¹ V/m² where it is small.", "The remaining notes are on the crystal's structure and ground state.", "DFT often gives a metal weak moments that the real one lacks, so this one's may not be real."]}, "run_times": {"this_property": ["r²SCAN single point with electric field gradients (9 atoms, 2,541 k-points, spin-polarised): 78 s on 16 vCPUs (Intel Xeon).", "r²SCAN single point with electric field gradients on a coarser k-mesh as a check (9 atoms, 1,024 k-points, spin-polarised): 7.8 min on 4 vCPUs (Intel Xeon).", "r²SCAN single point (9 atoms, 624 k-points, spin-polarised): 49 s on 16 vCPUs (AMD EPYC).", "Together these used 65 vCPU-minutes."]}}